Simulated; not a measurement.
{"formula": "La2CuPtO6", "space_group": "P2_1/c", "property": "electric field gradients and quadrupole couplings", "method": {"name": "r²SCAN+U (U = 3 eV on Cu)", "program": "dft", "known_error": "In our tests on 74 crystals, none a known magnet or with a U, 83 quadrupole couplings lay typically 10% from the measured ones, but small ones can be far off, and in four salts with nearly degenerate d orbitals Fe's Mössbauer splittings were mostly 1.6 to 3 times too large."}, "notes": ["The gradients are for atoms at rest. Vzz is the tensor's principal value of largest size. A coupling is the size of eQVzz/h, for the isotope's tabulated quadrupole moment Q (Stone, IAEA, INDC(NDS)-0833, 2021). A site's number counts its element's sites in the structure's order.", "Spin–orbit coupling is left out, which can move the gradients at and beside Pt. In our tests it moved some heavy elements' by next to nothing, and Bi's in Bi₂Se₃ by over half.", "The gradients are those of the magnetic state, whose order, uneven filling of the orbitals or slight distortion can give a site a gradient or an asymmetry that the structure's symmetry forbids. Where it makes a site's atoms differ, the largest is given. An NQR line leaves out the hyperfine field of that order, which would split it.", "The remaining notes are on the crystal's structure and ground state.", "In our tests on ten oxides and oxychlorides of divalent Cu, the gap in r²SCAN with a U missed measured ones by 0.4 eV on average, and was from 1.0 too narrow to 0.4 too wide.", "r²SCAN+U can choose the wrong magnetic order, or give one to a crystal that really has none.", "Where Cu is beyond divalent, the gap and the moments can be false: r²SCAN with a U gave both to LaCuO₃, whose films are paramagnetic metals (Wang et al., arXiv:2504.07369, 2025)."], "caution": "Some of these results are doubtful; see the notes after them.", "structure": {"cell": {"a": 5.628, "b": 5.865, "c": 9.464, "beta": 125.98}, "sites": [["La", "4e", 0.2632, 0.0594, 0.75], ["Cu", "2a", 0, 0, 0], ["Pt", "2d", 0.5, 0, 0.5], ["O", "4e", 0.1537, 0.0268, 0.2454], ["O", "4e", 0.2522, 0.6953, 0.0452], ["O", "4e", 0.3553, 0.2113, 0.0466]], "relaxed_in": "r²SCAN+U (U = 3 eV on Cu)", "starting_structure": "a calculated one from the Alexandria database"}, "values": {"sites": {"La": {"Vzz_1e21_V_per_m2": -11.0, "asymmetry": 0.72, "isotope": "139La", "quadrupole_coupling_size_MHz": 54.6, "highest_NQR_line_MHz": 11.1}, "Cu": {"Vzz_1e21_V_per_m2": 21.3, "asymmetry": 0.03, "Vzz_axis": "towards a neighbouring O", "isotope": "63Cu", "quadrupole_coupling_size_MHz": 114, "highest_NQR_line_MHz": 56.8}, "Pt": {"Vzz_1e21_V_per_m2": null}, "O1": {"Vzz_1e21_V_per_m2": 12.5, "asymmetry": 0.27, "isotope": "17O", "quadrupole_coupling_size_MHz": 7.74, "highest_NQR_line_MHz": 2.29}, "O2": {"Vzz_1e21_V_per_m2": 12.6, "asymmetry": 0.12, "isotope": "17O", "quadrupole_coupling_size_MHz": 7.78, "highest_NQR_line_MHz": 2.33}, "O3": {"Vzz_1e21_V_per_m2": 12.6, "asymmetry": 0.11, "isotope": "17O", "quadrupole_coupling_size_MHz": 7.81, "highest_NQR_line_MHz": 2.34}}}, "ground_state": {"method": "r²SCAN+U", "program": "dft", "energy_above_hull_meV_per_atom": 0, "magnetic_order": "ferromagnetic"}, "notes_on_the_results": {"notes": ["In 10²¹ V/m², Vzz comes out as +4.47 (asymmetry 0.88) at Pt. That isn't given as a value, since it's what is left of large parts that cancel, on which our codes have disagreed.", "Among the atoms of Cu, Vzz lies along 2 different directions.", "By Löwdin's projections, Cu's d orbitals hold 9.27 electrons, and dxy + dx²−y² − (dxz + dyz)/2 − dz² is +0.64, with z along the axis of Vzz. These counts move charge from anions to cations, so they compare only between sites with like neighbours, and to about 0.03 electron. A positive imbalance makes Vzz more positive, but uneven p orbitals, which aren't counted, often outweigh it.", "Where the asymmetry is near 1, Vzz's sign and axis say little.", "The remaining notes are on the crystal's structure and ground state.", "The electrons with a U may settle in several states, and this is the lowest that a search found in this cell."]}, "run_times": {"this_property": ["r²SCAN+U single point with electric field gradients (20 atoms, 192 k-points, spin-polarised): 53 s on 16 vCPUs (AMD EPYC).", "r²SCAN+U single point (20 atoms, 192 k-points, spin-polarised): 75 s on 16 vCPUs (AMD EPYC).", "Together these used 34 vCPU-minutes."]}}